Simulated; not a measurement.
{"formula": "Mo2B", "space_group": "I4/mcm", "property": "dilute substitutional solute", "of": {"solute": "Ti", "on_the_site_of": "Mo"}, "method": {"name": "r²SCAN supercell, relaxed in a fixed cell and corrected for its strain", "program": "dft", "known_error": "In pure non-magnetic metals, plain r²SCAN missed 22 measured heats of solution by 0.13 eV on average and up to 0.5, 32 changes of volume by 0.6 Å³ and up to 3.8, with transition metals' the worst, and 18 bindings with a vacancy by 0.07 eV and up to 0.2, and all three heats at saturation were 0.3 to 0.7 eV too high; no compound was checked."}, "notes": ["One atom of Ti took the place of one of Mo in a supercell of 96 atoms that repeats every 11.1 Å, and the atoms were relaxed in the fixed cell."], "caution": "The crystal's structure or ground state is in some doubt; see the notes after the results.", "structure": {"cell": {"a": 5.539, "c": 4.749}, "sites": [["Mo", "8h", 0.1695, 0.6695, 0], ["B", "4a", 0, 0, 0.25]], "relaxed_in": "r²SCAN", "starting_structure": "a measured one from the Crystallography Open Database"}, "values": {"heat_of_solution_from_its_element_eV": null, "heat_of_solution_at_saturation_eV": null, "change_of_volume_Å3_per_solute_atom": null}, "ground_state": {"method": "r²SCAN", "program": "dft", "energy_above_hull_meV_per_atom": 24, "magnetic_order": "none"}, "notes_on_the_results": {"notes": ["With the Ti on Mo, a check fails. The crystal itself has a lower form, into which the defect lets it relax. With the atom put back, the supercell of 96 atoms relaxes to 6 meV per atom under the crystal, or 0.55 eV in all. There B has moved furthest, by 0.18 Å, and to within 0.1 Å the space group is I4/m. In a metal, so small a gain may come from the sampling of k-points. So the numbers below are only as calculated, and none counts as a value.", "Its heat of solution on Mo is −0.93 eV, counted from ω-Ti (space group P6/mmm, lower in r²SCAN than its usual form), so dissolving it gives off heat. By these energies the host lies above a mixture of other phases, and so can't grow in equilibrium. The conditions that those would set stand in for its growth, with a chemical potential, counted from the element at 0 K, of 0.00 eV for Mo. At saturation the heat on Mo is 0.42 eV, with chemical potentials, counted from the elements at 0 K, of −1.35 eV for Ti and 0.00 eV for Mo, in equilibrium with solid MoB from the Materials Project and solid TiMoB₂ from the Materials Project. The higher the heat at saturation, the less dissolves there. The other elements' sites weren't calculated, and may be cheaper. The host lies 24 meV per atom above its competing phases of other formulas, and is taken as level with them for the chemical potentials, which is a convention: setting them by the host and some of those phases could move a heat by many times that much.", "Relaxing moves the nearest atoms: 4 B by between 0.09 Å inwards and 0.11 Å outwards; 3 Mo by 0.01 Å outwards on average. The Ti ends 0.08 Å off the site, and as nearest neighbours has 4 B at 2.35 to 2.43 Å and 4 Mo at 2.68 to 2.81 Å. By the cell's stress and the host's bulk modulus, each atom of Ti would hardly change the crystal's volume, by −0.1 Å³. The solute is set against the supercell relaxed without it, which lies 0.55 eV under the undistorted crystal. The Ti has next to no moment.", "No site between the atoms was calculated. The cell was relaxed again after the Ti had been pushed 0.3 Å off its place, so that no symmetry could hold it. That lowered the cell's energy by 0.58 eV for the lone Ti on Mo, and the results above are for that form. A lower form may still have been missed. Zero-point motion and the entropy of vibrations are left out.", "The remaining notes are on the crystal's structure and ground state.", "Learned potentials relaxed some other structures of this formula and put them higher, and DFT didn't calculate them, so one may still be lower."]}, "run_times": {"this_property": ["Choice of a supercell: 4 s on 16 vCPUs (AMD EPYC).", "r²SCAN single point (6 atoms, 2,352 k-points): 22 s on 16 vCPUs (AMD EPYC).", "r²SCAN single point, 7 runs: from 24 s (6 atoms, 2,352 k-points) to 5.2 min (96 atoms, 147 k-points) on 16 vCPUs (AMD EPYC), summing to 16 min.", "r²SCAN relaxation in a fixed cell, 4 runs (96 atoms, 16 k-points): from 43 s (4 steps) to 2.7 min (7 steps) on 16 vCPUs (AMD EPYC), summing to 5.4 min.", "Together these used 5.9 vCPU-hours.", "Its runs, timed or not, include those on the perfect crystal, but not any shared ones behind its elements' energies and its competing phases."]}}